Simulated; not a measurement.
{"formula": "Pd13Te3", "space_group": "Fd-3m", "property": "orbital make-up of the electronic states", "method": {"name": "r²SCAN, with Löwdin's projections of the states", "program": "our DFT code", "known_error": "In our tests on 61 crystals, our DFT code and VASP agreed within 0.05 eV on a centre and 1 point on a share nine times in ten, but another choice of orbitals often changes a share by 10 to 60% of itself, and typically moves a centre by 0.1 eV, or by 0.3 for an early metal's d and 0.7 for a metal's p."}, "notes": ["Our DFT code projects the states on free atoms' orbitals, made orthogonal by Löwdin's method, and our own script averages over energy, so counts and shares are approximate.", "A shell's centre is the mean energy of the middle 80% of its filled states, over all its element's atoms, and its marks are the means around their 10% and 90% points. Its count includes its share of the bonds, so a formally empty shell has one too.", "Energies are from the Fermi level, and states are counted down to −12 eV, or −17 for Te 5s and Te 5p. A shell may have gaps between its marks, so its centre is a mean and needn't be a level. Weight in a distant band can pull a mark far out, and the centre too.", "Densities of states are of both spins, and are converged to about 5%, except beside narrow peaks and in dips. Those at the Fermi level are averaged over about 0.1 eV, so beside a steep edge they take in its tail.", "The rest of the states lies in shells that aren't named, such as most elements' outer s, or in no orbital, as between the atoms. Most metals' empty p shells aren't projected on, so their neighbours' counts and shares take in part of that weight.", "These states are calculated without spin–orbit coupling, which would split Te 5p."], "structure": {"origin_choice": 2, "cell": {"a": 12.788}, "sites": [["Pd", "8a", 0.125, 0.125, 0.125], ["Pd", "16d", 0.5, 0.5, 0.5], ["Pd", "32e", 0.2605, 0.2605, 0.2605], ["Pd", "48f", 0.3623, 0.125, 0.125], ["Te", "8b", 0.375, 0.375, 0.375], ["Te", "16c", 0, 0, 0]], "relaxed_in": "r²SCAN", "starting_structure": "a measured one from the Crystallography Open Database"}, "values": {"filled_shells": {"Pd 4d": {"electrons_per_atom": 9.4, "centre_eV": -2.64, "lower_mark_eV": -4.6, "upper_mark_eV": -0.9}, "Te 5s": {"electrons_per_atom": 1.7, "centre_eV": -12.76, "lower_mark_eV": -13.5, "upper_mark_eV": -4.7}, "Te 5p": {"electrons_per_atom": 3.8, "centre_eV": -5.46, "lower_mark_eV": -6.8, "upper_mark_eV": -1.4}}, "states_at_the_fermi_level_per_eV_per_atom": 0.54, "mean_states_per_eV_per_atom_in_ranges_from_the_fermi_level": {"−1.5 to 0 eV": 1.36, "−0.3 to 0 eV": 0.58, "0 to 0.3 eV": 0.52, "0 to 1.5 eV": 0.36}, "shares_at_the_fermi_level_percent": {"Pd 4d": 65, "Te 5p": 18, "Te 5s": 4, "the rest": 14}, "states_at_the_fermi_level_per_eV_per_atom_of_its_element": {"Pd 4d": 0.43, "Te 5s": 0.11, "Te 5p": 0.5}}, "ground_state": {"method": "r²SCAN", "program": "our DFT code", "energy_above_hull_meV_per_atom": 9, "magnetic_order": "none"}, "notes_on_the_results": {"notes": ["Within 1.5 eV of the Fermi level the density of states, per eV and atom and averaged over about 0.1 eV, is highest (2.51) at −1.10 eV. Within 1.5 eV of the Fermi level it is lowest (0.21) at the upper end of that range."]}, "run_times": {"this_property": ["Our DFT code, r²SCAN single point with density of states (32 atoms, 5×5×5 k-mesh, 9×9×9 k-mesh for the density of states): 51 s on 16 vCPUs (AMD EPYC)."]}}